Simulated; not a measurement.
{"formula": "CsCdMnCl6", "space_group": "C2", "property": "magnetocrystalline anisotropy and orbital moments", "method": {"name": "r²SCAN with spin–orbit coupling, in the projected form, by second variation", "program": "dft", "known_error": "Our tests hardly cover such a crystal, and so don't give its error. r²SCAN has no unique form for spins that can tilt. On 60 random magnets with small cells, in the DFT code but with older PAW data and coarser k-meshes, the spin–orbit part in its multicollinear form, which we trust less, differed from the projected form's by a median of 21%, and had the other sign for 6. In the projected form, second variation came within 10% of self-consistent runs for 56 of the 58 of those that had both."}, "notes": ["These values belong to the calculated collinear order, which may well not be the real one, and another order would have others.", "None of the insulators with first-row d³ or high-spin d⁵ ions that we set against measurement had a measured anisotropy over 0.3 meV per magnetic atom. Where the calculated one was larger, PBE and r²SCAN have differed by as much as a factor of two or three.", "The anisotropy is for 0 K, and includes the dipolar energy. We haven't tested the orbital moments against measurements.", "An element's sites are numbered as they come in the structure.", "The remaining notes are on the crystal's structure and ground state.", "In our tests on five chlorides and bromides, the gap in r²SCAN with a U was up to 1.5 eV too narrow.", "r²SCAN+U+rVV10 can choose the wrong magnetic order, or give one to a crystal that really has none."], "caution": "Some of these results are doubtful; see the notes after them.", "values": {"anisotropy_constant_MJ_per_m3": 0.24, "anisotropy_energy_meV_per_magnetic_atom": 0.42, "easy_axis": "[3 0 −2]", "direction_is_clear_of_the_known_error": null, "spin_magnetisation_T": 0.16, "orbital_moments_μB": {"spins along [3 0 −2]": {"Mn": -0.008}, "spins along [0.89 0 1]": {"Mn": 0.005}}}, "structure": {"cell": {"a": 6.79, "b": 10.807, "c": 7.725, "beta": 93.79}, "sites": [["Cs", "2a", 0, 0, 0], ["Cd", "2b", 0, 0.6736, 0.5], ["Mn", "2b", 0, 0.3197, 0.5], ["Cl", "4c", 0.1398, 0.4735, 0.6746], ["Cl", "4c", 0.1709, 0.1732, 0.6709], ["Cl", "4c", 0.2098, 0.8061, 0.7089]], "relaxed_in": "r²SCAN+U+rVV10 (U = 1.7 eV on Mn)", "starting_structure": "a calculated one from the Alexandria database"}, "ground_state": {"method": "r²SCAN+U+rVV10", "program": "dft", "energy_above_hull_meV_per_atom": 59, "magnetic_order": "ferromagnetic", "kind_of_order_is_decided_in_this_method": false}, "notes_on_the_results": {"notes": ["These values may be far off, even in sign, since it is an insulator whose Mn has 4 of one spin's d orbitals, and none of the other's, over 80% full.", "Spin–orbit coupling is added to the collinear state by second variation. In r²SCAN the spin moments within atomic spheres are Mn 3.65, Cl3 0.05 μB. This calculation leaves out the U, so its moments and gap differ from the ground state's. Without spin–orbit coupling, and on a rough k-mesh, the gap is about 0.9 eV.", "The easiest direction comes out as [3 0 −2]. Spins along [0.89 0 1] cost 0.42 meV per magnetic atom more, and along b, the hardest, 0.43. The barrier between the first two is K = 0.238 MJ/m³, to within about 0.001 from the k-points and their smearing.", "In meV per magnetic atom, the energy along [0.89 0 1] less that along [3 0 −2] is made of +0.41 from spin–orbit coupling in second variation and +0.01 from the dipolar fields between the atoms (without a sample's shape). Half the change in each element's spin–orbit energy is Cs +0.00, Cd +0.00, Mn +0.50, Cl −0.08. That splits what two elements cause together equally between them, and would add up to the first part if second order were exact.", "Orbital moments are means over a site's atoms, projected on orthogonalised (Löwdin) atomic orbitals, in second variation, and positive where parallel to the atom's spin.", "The anisotropy field 2|K|/M would be 3.63 T and the hardness 3.32, but no field, magnetic hardness or energy product is given as a value where μ₀M is under 0.2 T.", "The dipolar part is summed over the spin density of the run without spin–orbit coupling. It leaves out each atom's field on itself, taking an atom to be all the points that lie nearest to it.", "In its projected form, r²SCAN sees the spin density only along the direction that is being tested, so a tilt of the spins away from that direction has no exchange field.", "The finest k-mesh has 504 points, with a smearing of 0.05 eV. The directions are compared by their free energies at that smearing. The PAW data and the cutoff, of 528 eV, are the defaults of the DFT code.", "The remaining notes are on the crystal's structure and ground state.", "The magnetic order is undecided, since the lowest states are too close to rank with confidence."]}, "run_times": {"this_property": ["r²SCAN single point (9 atoms, 63 k-points, spin-polarised): 33 s on 4 vCPUs (Intel Xeon).", "NumPy and SciPy, dipolar sum over the spin density: 10 s on 4 vCPUs (Intel Xeon).", "r²SCAN single point with force-theorem magnetic anisotropy, continued from the converged state (9 atoms, 63 k-points, 504-point k-mesh for the non-self-consistent bands, spin-polarised): 4.0 min on 4 vCPUs (Intel Xeon).", "Together these used 19 vCPU-minutes."]}}